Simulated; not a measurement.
{"formula": "Al2Se3", "space_group": "Cc", "property": "point defect", "of": {"defect": "interstitial Se"}, "method": {"name": "HSE06 supercell at one k-point, with the atoms held where r²SCAN+rVV10 left them after a search in PBEsol, and corrected for its size", "program": "VASP 6.6.1, with our DFT code for the band gap and the permittivities, and pydefect 0.10.1 for the correction"}, "notes": ["Charges from +2 to −2 were calculated, in a supercell of 50 atoms whose images lie 10.8 Å apart. There, at one mean-value k-point, away from Γ, VASP relaxed 19 defect structures with PBEsol, and then, with r²SCAN+rVV10, the best at each charge that the defect held. A relaxation stops, often at its first step in the second functional, once it is predicted to gain under 4 meV more in the first or 8 meV in the second, and that gain is counted. One that runs out of steps may have up to 50 meV left. The size correction (after Kumagai and Oba) uses a static permittivity of 7.6 to 8.9 by axis.", "VASP then ran HSE06 on six of the defect's structures and on the perfect cell, with the atoms held. Those are the states that were stable in r²SCAN or might become so, and the hybrid hasn't tested any other charge. The valence-band top is the perfect cell's highest level, moved by r²SCAN's step from its k-point to the true top, and the gap of 3.0 eV is HSE06's by our DFT code.", "Only its likeliest places were calculated, so a lower one may have been missed. Only the nearest neighbours are listed, so longer bonds may be left out.", "The remaining notes are on the crystal's structure and ground state.", "A crystal with this formula and space group has been made, but this one began from another, predicted structure, and needn't have the same arrangement of atoms.", "The gap in r²SCAN+rVV10 is typically 20 to 30% too narrow, by our tests."], "caution": "Some of these results are doubtful; see the notes after them.", "structure": {"cell": {"a": 6.68, "b": 11.725, "c": 6.656, "beta": 108.64}, "sites": [["Al", "4a", 0, 0.0847, 0], ["Al", "4a", 0.0314, 0.2525, 0.5026], ["Se", "4a", 0.1352, 0.4152, 0.3644], ["Se", "4a", 0.1457, 0.2542, 0.8877], ["Se", "4a", 0.1586, 0.0792, 0.3837]], "relaxed_in": "r²SCAN+rVV10", "starting_structure": "a calculated one from the Alexandria database"}, "values": {"host_band_gap_eV": 2.97, "stable_charges": [2, 0, -2], "transition_levels": [{"charges": "+2/0", "above_valence_band_eV": 0.42, "below_conduction_band_eV": 2.55}, {"charges": "0/-2", "above_valence_band_eV": 2.45, "below_conduction_band_eV": 0.52}]}, "ground_state": {"method": "r²SCAN+rVV10", "program": "our DFT code", "energy_above_hull_meV_per_atom": 5, "magnetic_order": "none"}, "notes_on_the_results": {"notes": ["As the Fermi level rises through the gap, the defect's charge goes from +2 to 0, then −2. (+2/0) lies 0.42 eV above the valence-band top and 2.55 eV below the conduction-band bottom. It takes more than one electron at once (negative U), and there the charge +1 lies 0.25 eV higher. (0/−2) lies 2.45 eV above the valence-band top and 0.52 eV below the conduction-band bottom. It takes more than one electron at once (negative U), and there the charge −1 lies 0.45 eV higher.", "Counting from the valence-band top, the study from r²SCAN+rVV10's energies, in the same gap, has (+2/0) at 0.41 eV; (0/−2) at 2.47 eV.", "At a charge of −2, it has 3 Al at 2.40 Å, and 3 Se atoms have moved 0.6 to 0.8 Å away from it. At a charge of 0, it has 2 Se at 2.49 to 2.79 Å and 2 Al at 2.51 to 2.54 Å, and one Se atom has moved 1.1 Å away from it. At a charge of +2, it has 3 Se at 2.48 to 2.65 Å.", "HSE06 often makes so wide a gap too narrow, by a few tenths of an eV or, in the widest, by over 2 eV, so levels may lie further from one edge or both than is given, and one just inside the true gap may be missed.", "The remaining notes are on the crystal's structure and ground state.", "The crystal lies 5 meV per atom above another structure of this formula, one built by analogy with a form of GaCrSe₃, in space group Pnma."], "on_the_method": {"known_error": "This sort of defect wasn't checked systematically, but donors' levels deeper than 0.1 eV were 0.3 eV from measured ones on average, and anion vacancies' 0.5 eV."}}, "run_times": {"this_property": ["Our DFT code, r²SCAN single point, 2 runs (10 atoms): 12 s (36 k-points) and 28 s (180 k-points) on 4 vCPUs (AMD EPYC).", "Our DFT code, r²SCAN single point with band energies (10 atoms, 36 k-points, bands at 97 k-points): 10 s on 16 vCPUs (AMD EPYC).", "Our DFT code, r²SCAN single point with band energies, 2 runs (10 atoms): 12 s (36 k-points, bands at 11 k-points) and 21 s (80 k-points, bands at 4 k-points) on 4 vCPUs.", "Our DFT code, HSE06 single point (10 atoms, 36 k-points): 47 s on 16 vCPUs (Intel Xeon).", "Our DFT code, r²SCAN DFPT Γ-point phonons, permittivity and Born charges with their ground state (10 atoms, 4×4×4 k-mesh, further k-points of its own for the field's response): 72 s on 16 vCPUs (Intel Xeon).", "pydefect, finite-size charge corrections, 31 runs: 2 to 4 s each on 4 vCPUs (AMD EPYC), summing to 75 s.", "Its runs, timed or not, include those on the perfect crystal, and the semilocal search for the defect's structures."]}}